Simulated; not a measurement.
{"formula": "Ba4ZnBi4", "space_group": "P4_2/nmc", "property": "orbital make-up of the electronic states", "method": {"name": "r²SCAN+rVV10, with Löwdin's projections of the states", "program": "our DFT code", "known_error": "In our tests on 61 crystals, our DFT code and VASP agreed within 0.05 eV on a centre and 1 point on a share nine times in ten, but another choice of orbitals often changes a share by 10 to 60% of itself, and typically moves a centre by 0.1 eV, or by 0.3 for an early metal's d and 0.7 for a metal's p."}, "notes": ["Our DFT code projects the states on free atoms' orbitals, made orthogonal by Löwdin's method, and our own script averages over energy, so counts and shares are approximate.", "A shell's centre is the mean energy of the middle 80% of its filled states, over all its element's atoms, and its marks are the means around their 10% and 90% points. Its count includes its share of the bonds, so a formally empty shell has one too.", "In our tests against measurement (in arXiv:1505.05245 and arXiv:2007.11150), r²SCAN put the d states of Zn and Cd 1.6 to 3.2 eV too high.", "Energies are from the Fermi level, and states are counted down to −17 eV. A shell may have gaps between its marks, so its centre is a mean and needn't be a level. Weight in a distant band can pull a mark far out, and the centre too.", "Densities of states are of both spins, and are converged to about 5%, except beside narrow peaks and in dips. Those at the Fermi level are averaged over about 0.1 eV, so beside a steep edge they take in its tail.", "The rest of the states lies in shells that aren't named, such as most elements' outer s, or in no orbital, as between the atoms. Most metals' empty p shells aren't projected on, so their neighbours' counts and shares take in part of that weight.", "The empty d shell of Ba is projected on for the shares, and not for the counts.", "The d shell of Ba is wide enough to take in part of the neighbours' states, so its weight at the Fermi level can be too high.", "These states are calculated without spin–orbit coupling, which would split Ba 5p and Bi 6p."], "values": {"filled_shells": {"Ba 5p": {"electrons_per_atom": 6.0, "centre_eV": -13.24, "lower_mark_eV": -13.4, "upper_mark_eV": -13.0}, "Zn 3d": {"electrons_per_atom": 10.0, "centre_eV": -6.92, "lower_mark_eV": -7.0, "upper_mark_eV": -6.9}, "Bi 6s": {"electrons_per_atom": 1.9, "centre_eV": -9.76, "lower_mark_eV": -10.4, "upper_mark_eV": -8.9}, "Bi 6p": {"electrons_per_atom": 4.6, "centre_eV": -0.94, "lower_mark_eV": -2.6, "upper_mark_eV": -0.2}}, "states_at_the_fermi_level_per_eV_per_atom": 0.77, "mean_states_per_eV_per_atom_in_ranges_from_the_fermi_level": {"−1.5 to 0 eV": 1.17, "−0.3 to 0 eV": 1.31, "0 to 0.3 eV": 0.54, "0 to 1.5 eV": 0.18}, "shares_at_the_fermi_level_percent": {"Bi 6p": 76, "Ba 5d": 20, "the rest": 3}, "states_at_the_fermi_level_per_eV_per_atom_of_its_element": {"Ba 5d": 0.35, "Zn 3d": 0.019, "Bi 6s": 0.007, "Bi 6p": 1.31}}, "structure": {"origin_choice": 2, "cell": {"a": 10.091, "c": 7.223}, "sites": [["Ba", "8g", 0.25, 0.0127, 0.5448], ["Zn", "2a", 0.75, 0.25, 0.75], ["Bi", "8g", 0.25, 0.517, 0.0428]], "relaxed_in": "r²SCAN+rVV10", "starting_structure": "a calculated one from the Alexandria database"}, "ground_state": {"method": "r²SCAN+rVV10", "program": "our DFT code", "energy_above_hull_meV_per_atom": 93, "magnetic_order": "none"}, "notes_on_the_results": {"notes": ["Within 1.5 eV of the Fermi level the density of states, per eV and atom and averaged over about 0.1 eV, is highest (1.64) at −0.95 eV. It stays above half of that from −1.13 to −0.03 eV. Unaveraged, it is under 0.002, as in a gap or a very light band, from about +0.68 to +0.98 eV."]}, "run_times": {"this_property": ["Our DFT code, r²SCAN+rVV10 single point with density of states, 2 runs (18 atoms, 80 k-points, 441-point k-mesh for the density of states): 35 s to 1.7 min each on 16 vCPUs.", "Of these, the runs added for the analysis of the shells (methods run: r²SCAN+rVV10) used 9.3 vCPU-minutes.", "Of these, the runs added for the analysis of the Fermi level (methods run: r²SCAN+rVV10) used 27 vCPU-minutes.", "A calculation may also rest on runs that weren't added for it."]}}